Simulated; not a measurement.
{"formula": "Zr5Bi3S", "space_group": "P6_3/mcm", "property": "electric field gradients and quadrupole couplings", "method": {"name": "r²SCAN", "program": "dft", "known_error": "In our tests on 74 crystals, 83 quadrupole couplings of various elements lay typically 10% from the measured ones, and within 25% four times in five, though small ones can be far off."}, "notes": ["The gradients are for atoms at rest. Vzz is the tensor's principal value of largest size. A coupling is the size of eQVzz/h, for the isotope's tabulated quadrupole moment Q (Stone, IAEA, INDC(NDS)-0833, 2021, and for Bi arXiv:2503.19488). A site's number counts its element's sites in the structure's order. The gradients are calculated with harder PAW data than usual, which can change the gradients at elements other than Bi by about a tenth.", "Spin–orbit coupling is left out, which can move the gradients at and beside Bi. In our tests it moved some heavy elements' by next to nothing, and Bi's in Bi₂Se₃ by over half."], "caution": "Some of these results are doubtful; see the notes after them.", "structure": {"cell": {"a": 8.611, "c": 6.202}, "sites": [["Zr", "4d", "1/3", "2/3", 0], ["Zr", "6g", 0.2446, 0, 0.25], ["Bi", "6g", 0.6011, 0, 0.25], ["S", "2b", 0, 0, 0]], "relaxed_in": "r²SCAN", "starting_structure": "a guess, made by putting other elements into another crystal's structure, and relaxing or resizing it with learned potentials"}, "values": {"sites": {"Zr1": {"Vzz_1e21_V_per_m2": -3.28, "asymmetry": 0.0, "isotope": "91Zr", "quadrupole_coupling_size_MHz": 13.9, "highest_NQR_line_MHz": 4.18}, "Zr2": {"Vzz_1e21_V_per_m2": 5.19, "asymmetry": 0.04, "isotope": "91Zr", "quadrupole_coupling_size_MHz": 22.1, "highest_NQR_line_MHz": 6.63}, "Bi": {"Vzz_1e21_V_per_m2": 35.8, "asymmetry": 0.34, "Vzz_axis": "along c", "isotope": "209Bi", "quadrupole_coupling_size_MHz": 365, "highest_NQR_line_MHz": 60.3}, "S": {"Vzz_1e21_V_per_m2": -2.24, "asymmetry": 0.0, "isotope": "33S", "quadrupole_coupling_size_MHz": 3.76, "highest_NQR_line_MHz": 1.88}}}, "ground_state": {"method": "r²SCAN", "program": "dft", "energy_above_hull_meV_per_atom": 8, "magnetic_order": "none"}, "notes_on_the_results": {"notes": ["By Löwdin's projections, Bi's p orbital along the axis of Vzz holds 1.15 electrons, and the two across it 1.24 each on average. These counts move charge from anions to cations, so they compare only between sites with like neighbours, and to about 0.03 electron. In our tests an imbalance of under 0.2 electron followed the gradient poorly.", "At Zr1, Zr2 and S, a coarser mesh of k-points may change the gradient by up to a quarter, or by 0.04 × 10²¹ V/m² where it is small."]}, "run_times": {"this_property": ["r²SCAN single point with electric field gradients, 2 runs (18 atoms, 800 eV cutoff): 33 s (288 k-points) and 65 s (640 k-points) on 16 vCPUs (Intel Xeon).", "r²SCAN single point (18 atoms, 288 k-points): 38 s on 16 vCPUs (Intel Xeon).", "Together these used 36 vCPU-minutes."]}}